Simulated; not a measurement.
{"film": "amorphous Sc₂O₃", "guest": "Au", "charge": "+1", "method": "Plane-wave PAW DFT in our DFT code, at Γ, in fixed periodic cells with one added atom of the guest. Many starts were proposed by a learned potential, and r²SCAN found every structure here, with a cutoff of 330 eV, coarse grids and a held total spin. Energies are single points at those structures, with a free spin and the program's search for lower electronic states, in r²SCAN, r²SCAN+rVV10 and PBEsol at 570 eV, and in HSE06 and DD-PBE0 at 510 eV. (The cutoffs are smooth, and the program's warnings quote their upper ends, 10% higher.) Another method may prefer another site, spin or path than r²SCAN's. DD-PBE0 is PBE0 with 1/ε∞ of exact exchange, here 0.23. A full shell with a wide gap was tested for a magnetic state only in r²SCAN. There is no spin–orbit coupling, and no thermal or zero-point term. A cell's highest filled and lowest empty Kohn–Sham levels are given where they lie at the guest, shifted for its images, which can put them outside the gap.", "cells": "The film is modelled by 6 periodic cells, with no surface, which were chosen from 11 for a low energy and a wide gap. First the learned potential PET-MAD-S 1.6 quenched them from the melt at a median rate of about 300 K/ps, with springs to keep hot anions from pairing. r²SCAN, in an earlier build of our DFT code, then aged each by keeping whichever of over 100 local disturbances lowered it, and r²SCAN+rVV10 relaxed it to zero stress. This record uses 2 of them.", "check_against_measurements": "This film and charge haven't been checked. In the method's main check, which it missed, singly charged ions' barriers in SiO₂ and As₂Se₃ were about a quarter too low. Six looser comparisons were from 56% too low to 31% too high, and four disputed or doubtful measurements were missed by factors of 2 to 9.", "known_errors": "Cells' barriers scatter by a median 21% of their mean. A missed chain leaves a barrier too high, and a missed site too low. Searched twice as hard from another seed, 11 barriers under 2.8 eV moved by a mean of 7% (37% at worst). Higher ones are usually too high: 11 moved by a mean of 12% (39% at worst), mostly downwards. The RPA, at r²SCAN's structures, differed from 113 full shells' barriers by a mean of 4%, and VASP's r²SCAN from 14 barriers by 1%. In cells four times as large, 9 barriers at charge +1 moved by a mean of 1.4%, and 3 other saddles weren't found again. Real films have rarer and deeper traps, and other defects, than a few small cells do.", "film_alone": {"atoms_in_a_cell": {"O": 63, "Sc": 42}, "density_g_per_cm3": 3.88, "r²SCAN_permittivity_at_Γ_as_a_median_of_three_cells": {"static": 20.17, "optical": 4.29}, "gap_at_Γ_eV": {"r²SCAN": 4.35, "r²SCAN+rVV10": 4.34, "PBEsol": 3.83, "HSE06": 5.58, "DD-PBE0": 6.14}}, "definitions": "A cell's barrier is the highest top on the lowest chain of hops found that takes the guest from its lowest site to a site at least 10 Å away, and counts from the lowest site. The search, in r²SCAN, pulled the guest from the low sites in many directions, ran elastic bands between some of them, converged the saddles that mattered, and relaxed to both sides of each. The other methods were run only at the first site and r²SCAN's one or two highest tops, so they can miss their own highest. It's that atom's own barrier, with no field and no other defect. The charge is the whole cell's, and the barrier has no correction for its images. The film's strain energy is that of its atoms as they stand, with the guest taken away, over the untouched film. Its lasting change compares the last site with the first, each emptied and relaxed. Two of the film's atoms count as bonded up to 0.33 Å over their covalent radii's sum, unless both are Si, Ge, B or P and they share two or more N, O or C neighbours. A bond is listed as broken or made only if their distance also changes by over 0.5 Å, and a metal's contacts with metals, Si or Ge aren't listed.", "this_charge's_mean_energy_over_the_stablest_at_mid-gap_eV": {"r²SCAN": 0.0, "HSE06": 0.0}, "mean_barrier_eV": {"r²SCAN": 2.49, "r²SCAN+rVV10": 2.48, "PBEsol": 2.29, "HSE06": 2.53, "DD-PBE0": 2.52}, "methods_spread_percent_of_r²SCAN's": 10, "methods_agree_on_the_cells'_order": true, "rates": {"about": "log₁₀ of the rate a second of such a move, from each method's mean barrier, with an assumed prefactor of 10¹³ a second, no field, and the film and the charge unchanged. An error of 0.2 eV is 1.5 powers of ten at 400 °C.", "100 °C": {"r²SCAN": -20.6, "r²SCAN+rVV10": -20.5, "PBEsol": -17.9, "HSE06": -21.2, "DD-PBE0": -21.0, "r²SCAN's_slowest_and_fastest_cells": [-21.3, -19.8]}, "400 °C": {"r²SCAN": -5.6, "r²SCAN+rVV10": -5.6, "PBEsol": -4.1, "HSE06": -5.9, "DD-PBE0": -5.9, "r²SCAN's_slowest_and_fastest_cells": [-6.0, -5.2]}}, "by_cell": {"cell 1": {"search": "261 pulls and 14 bands met 86 sites and 16 converged saddles, in 6,709 force calls, of which the last 3,913 gained little or nothing.", "barrier_eV": {"r²SCAN": 2.43, "r²SCAN+rVV10": 2.43, "PBEsol": 2.13, "HSE06": 2.46, "DD-PBE0": 2.45}, "r²SCAN": {"lowest_site": {"film's_bonds_changed": {"broken": {"Sc–O": 2}, "made": {"Sc–O": 2}}, "neighbours_Å": "O 1.97, O 2.00, Sc 3.10", "guest's_Bader_charge_e": 0.34, "cell's_moment_μB": 0, "film's_strain_energy_eV": 1.32, "atoms_within_3.6_Å_of_the_guest_xyz": "O 0.16 0.54 1.89; O -0.04 -0.42 -1.96; Sc -1.24 1.40 -2.03; O 2.52 -1.26 0.13; Sc 1.34 -2.08 -1.50; O 0.84 2.07 -1.85; O -1.82 2.36 -0.39; Sc 2.16 -0.51 2.03; Sc -1.28 -0.62 2.67; O -0.21 -3.00 -0.41; O 2.52 1.41 1.00; Sc -2.91 0.96 0.48; O -2.79 -1.18 0.88; O -2.95 0.26 -1.44; Sc 0.77 2.47 2.06; O 0.86 -1.71 3.01"}, "highest_top": {"distance_from_the_lowest_site_Å": 3.4, "film's_bonds_changed_since_then": {"broken": {"Sc–O": 2}, "made": {"Sc–O": 2}}, "neighbours_Å": "O 2.04, O 2.24, O 2.27, Sc 2.65, Sc 2.72", "guest's_Bader_charge_e": 0.23, "cell's_moment_μB": 0, "highest_filled_level": {"over_the_film's_valence_edge_eV": 0.65, "share_on_the_guest": 0.34}, "lowest_empty_level": {"over_the_film's_valence_edge_eV": 3.6, "share_on_the_guest": 0.24}, "film's_strain_energy_eV": 2.59, "atoms_within_3.6_Å_of_the_guest_xyz": "O -0.36 2.01 -0.02; O -1.49 -1.51 0.70; O 1.76 -1.29 -0.62; O 1.92 0.45 1.76; Sc -1.40 -1.01 -2.01; O -0.17 0.47 -2.60; Sc 0.56 -2.65 0.29; Sc 2.75 0.48 -0.23; Sc 0.67 2.15 1.73; Sc -2.38 0.27 1.73; O -0.66 0.82 2.79; O 0.56 -2.18 2.17; Sc -0.30 2.42 -2.00; O -1.15 -3.00 -1.48; Sc 0.85 -0.55 3.43"}, "hops": [{"top_eV": 2.43, "neighbours_at_the_top_Å": "O 2.04, O 2.24, O 2.27, Sc 2.65, Sc 2.72", "next_site_eV": 0.96, "neighbours_there_Å": "O 1.96, O 1.99, Sc 2.66, Sc 2.66, Sc 2.83", "guest_moves_Å": 3.8, "film's_largest_move_Å": 0.7, "lesser_sites_passed": 2}, {"top_eV": 1.95, "neighbours_at_the_top_Å": "O 2.00, O 2.17, O 2.42, Sc 2.54, Sc 2.65", "next_site_eV": 0.42, "neighbours_there_Å": "O 1.96, O 1.98, Sc 2.64, Sc 3.30", "guest_moves_Å": 2.1, "film's_largest_move_Å": 0.6}, {"top_eV": 2.17, "top_is": "the highest point of a pull or a band, as no saddle converged", "neighbours_at_the_top_Å": "O 2.02, O 2.08, O 2.42, Sc 3.01", "next_site_eV": 0.98, "neighbours_there_Å": "O 1.94, O 1.99, O 2.62, Sc 2.64, Sc 3.06", "guest_moves_Å": 4.1, "film's_largest_move_Å": 1.2}, {"top_eV": 2.11, "neighbours_at_the_top_Å": "O 1.98, O 2.35, O 2.45, O 2.50, Sc 2.57, Sc 2.84", "next_site_eV": 1.39, "neighbours_there_Å": "O 1.95, O 1.99, O 2.39, Sc 2.54", "guest_moves_Å": 2.0, "film's_largest_move_Å": 0.5, "lesser_sites_passed": 1}, {"top_eV": 1.84, "neighbours_at_the_top_Å": "O 2.14, O 2.17, O 2.31, O 2.50, Sc 2.65, Sc 2.69", "next_site_eV": 0.82, "neighbours_there_Å": "O 1.99, O 2.04, O 2.48, Sc 2.88", "guest_moves_Å": 1.9, "film's_largest_move_Å": 0.8}], "film's_bonds_changed_at_the_end": {"broken": {"Sc–O": 6}, "made": {"Sc–O": 9}}, "lasting_change_in_the_film_eV": 0.58}}, "cell 2": {"search": "6 paths that a learned potential proposed, 251 pulls and 10 bands met 108 sites and 32 converged saddles, in 8,243 force calls, of which the last 3,814 gained little or nothing.", "barrier_eV": {"r²SCAN": 2.54, "r²SCAN+rVV10": 2.53, "PBEsol": 2.45, "HSE06": 2.6, "DD-PBE0": 2.59}, "r²SCAN": {"lowest_site": {"film's_bonds_changed": {"broken": {"Sc–O": 11}, "made": {"Sc–O": 9}}, "neighbours_Å": "O 1.99, O 1.99, Sc 3.00, Sc 3.18", "guest's_Bader_charge_e": 0.29, "cell's_moment_μB": 0, "film's_strain_energy_eV": 0.95, "atoms_within_3.6_Å_of_the_guest_xyz": "O 0.17 0.08 -1.98; O 0.04 0.00 1.99; O 2.67 0.09 0.90; Sc 1.54 1.49 1.89; O 0.30 2.77 0.85; O -2.82 -0.36 -0.79; Sc -1.58 1.17 -2.20; Sc 2.42 -1.75 0.29; Sc -0.72 -1.95 -2.17; O 1.01 -2.61 -1.13; Sc -2.52 -1.81 0.66; O -2.27 2.31 -0.73; Sc 0.19 -1.75 3.02; O 1.25 -2.79 1.70; O -1.53 -3.09 -0.57; Sc 1.57 1.68 -2.71"}, "highest_top": {"distance_from_the_lowest_site_Å": 1.4, "film's_bonds_changed_since_then": {"broken": {"Sc–O": 9}, "made": {"Sc–O": 11}}, "neighbours_Å": "O 2.01, O 2.23, O 2.42, Sc 2.62", "guest's_Bader_charge_e": 0.3, "cell's_moment_μB": 0, "highest_filled_level": {"over_the_film's_valence_edge_eV": 0.29, "share_on_the_guest": 0.3}, "lowest_empty_level": {"over_the_film's_valence_edge_eV": 3.39, "share_on_the_guest": 0.29}, "film's_strain_energy_eV": 2.23, "atoms_within_3.6_Å_of_the_guest_xyz": "O -1.72 1.03 0.00; O 2.11 0.67 -0.21; O 0.91 -2.14 0.66; Sc 1.05 2.29 0.71; Sc 2.31 -1.19 -0.91; Sc -2.63 -0.76 -0.43; O -0.23 0.84 -2.89; O -1.99 -1.96 1.16; O 0.85 -1.90 -2.20; Sc -0.29 -1.93 2.35; O -1.36 0.09 2.81; O -1.73 -2.26 -1.55; Sc -1.85 1.82 1.95; Sc -0.06 -3.26 -0.85; Sc -0.76 -1.08 -3.20; O -0.14 3.48 -0.38"}, "hops": [{"top_eV": 1.75, "neighbours_at_the_top_Å": "O 1.97, O 2.00", "next_site_eV": 0.69, "neighbours_there_Å": "O 1.97, O 2.01", "guest_moves_Å": 0.4, "film's_largest_move_Å": 1.8}, {"top_eV": 2.54, "neighbours_at_the_top_Å": "O 2.01, O 2.23, O 2.42, Sc 2.62", "next_site_eV": 1.05, "neighbours_there_Å": "O 2.04, O 2.10, O 2.52, Sc 2.74", "guest_moves_Å": 3.8, "film's_largest_move_Å": 0.5, "lesser_sites_passed": 2}, {"top_eV": 1.57, "neighbours_at_the_top_Å": "O 2.03, O 2.20, O 2.48", "next_site_eV": 0.87, "neighbours_there_Å": "O 1.96, O 1.96, Sc 3.52", "guest_moves_Å": 2.4, "film's_largest_move_Å": 1.4, "lesser_sites_passed": 2}, {"top_eV": 2.19, "neighbours_at_the_top_Å": "O 1.99, O 2.02, O 2.35, O 2.60, Sc 2.74, Sc 3.08", "next_site_eV": 1.5, "neighbours_there_Å": "O 1.99, O 2.00, O 2.55, Sc 2.85, Sc 3.14", "guest_moves_Å": 1.3, "film's_largest_move_Å": 1.8, "lesser_sites_passed": 2}, {"top_eV": 1.94, "neighbours_at_the_top_Å": "O 2.06, O 2.35, O 2.36, O 2.55, Sc 2.59, Sc 2.78", "next_site_eV": 0.91, "neighbours_there_Å": "O 1.97, O 2.02, O 2.52, Sc 2.58", "guest_moves_Å": 3.3, "film's_largest_move_Å": 1.3, "lesser_sites_passed": 3}, {"top_eV": 1.78, "neighbours_at_the_top_Å": "O 1.92, O 2.03, Sc 2.88", "next_site_eV": 1.09, "neighbours_there_Å": "O 1.95, O 2.04", "guest_moves_Å": 0.9, "film's_largest_move_Å": 1.6}], "film's_bonds_changed_at_the_end": {"broken": {"Sc–O": 8}, "made": {"Sc–O": 10}}, "lasting_change_in_the_film_eV": -0.17}}}, "doubts": ["Some of these results are doubtful; see the notes after them."], "notes_on_the_results": {"doubts": ["In cell 1 the guest leaves the film damaged, so a lower way probably exists, which may be a collective one."]}, "run_times": ["further relaxations at one charge, in r²SCAN at the searches' cutoff, in our DFT code, 2 runs (106 atoms): 61 to 68 s each on one H100.", "a stretch of the search for hops, in r²SCAN at the searches' cutoff, in our DFT code, 3 runs (106 atoms): 371 to 719 s each on one H100.", "bands that could complete a lower chain, in r²SCAN at the searches' cutoff, in our DFT code (106 atoms): 33 s on one H100.", "single points in r²SCAN, with the search for lower states, in our DFT code, 8 runs (105 to 106 atoms): 90 to 1,668 s each on 8 vCPUs (AMD EPYC 9755).", "single points in r²SCAN, then r²SCAN+rVV10, then PBEsol, with the search for lower states, in our DFT code, 4 runs (106 atoms): 175 to 202 s each on 8 vCPUs (AMD EPYC 9755).", "single points in HSE06, then DD-PBE0, with the search for lower states, in our DFT code, 4 runs (106 atoms): 16 to 33 s each on one H100.", "relaxations of the film with the guest taken out, in r²SCAN at the searches' cutoff, in our DFT code, 2 runs (105 atoms): 237 to 304 s each on 4 vCPUs (AMD EPYC 9755).", "searches for saddles and their ends with a learned potential, and not DFT, 2 runs (106 atoms): 343 to 408 s each on one shared H100.", "saddles from proposed paths, in r²SCAN at the searches' cutoff, in our DFT code (106 atoms): 104 s on one H100."]}